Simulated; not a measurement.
{"formula": "ScPt", "space_group": "Pm-3m", "property": "relaxed structure and ground state", "method": {"name": "vdW-DF-cx", "program": "VASP 6.6.1", "in_general": "The crystal is relaxed with density functional theory in VASP, a plane-wave PAW code, using vdW-DF-cx, a nonlocal van der Waals functional, with spin. DFT starts from a learned potential's guess (PET-MAD or PET-OMat) where that lies near the starting structure, and from the starting structure too where the guess goes far. A few collinear magnetic orders are tried wherever a moment survives, and the relaxation keeps the starting symmetry unless such an order lowers it. All this is at 0 K, for perfectly ordered crystals, without zero-point energy, spin–orbit coupling or a Hubbard U. VASP gives the energies, forces and stresses, and our own optimiser moves the atoms and the cell, with the stress corrected for the finite cutoff."}, "structure": {"cell": {"a": 3.263}, "sites": [["Sc", "1a", 0, 0, 0], ["Pt", "1b", 0.5, 0.5, 0.5]], "relaxed_in": "vdW-DF-cx", "starting_structure": "a measured one from the Crystallography Open Database", "before_relaxation": {"space_group": "Pm-3m", "cell": {"a": 3.268}, "sites": [["Sc", "1a", 0, 0, 0], ["Pt", "1b", 0.5, 0.5, 0.5]]}}, "values": {"volume_Å3_per_atom": 17.38, "density_g_per_cm3": 11.47, "formation_energy_eV_per_atom": -1.238, "band_gap_eV": 0.0, "magnetic_order": "none"}, "measured": ["Measured at an unlisted temperature: a = 3.268 Å (Physical Review, Section A 137, 119, 1965; COD 1523662). The relaxed volume is 0.5% smaller."], "notes_on_the_results": {"notes": ["Relaxed ScPt: space group Pm-3m, 2 atoms in the primitive cell, 17.38 Å³ per atom, 11.47 g/cm³", "Neighbours: Sc has 8 Pt at 2.83 Å and 6 Sc at 3.26 Å. Pt has 8 Sc at 2.83 Å and 6 Pt at 3.26 Å.", "Formation energy: −1.238 eV per atom, from hcp Sc (space group P6_3/mmc) and fcc Pt (space group Fm-3m).", "Magnetism: no moments. No lower state came from starting with parallel spins.", "Band gap (vdW-DF-cx): none, so it is a metal. The density of states at the Fermi level, averaged over about 0.1 eV, is 0.63 per eV per atom."]}, "run_times": {"this_calculation": ["VASP, vdW-DF-cx single point, 3 runs (2 atoms, light settings): from 14 s (128 k-points, spin-polarised) to 21 s (1,024 k-points, spin-polarised) on 16 vCPUs (AMD EPYC), summing to 50 s.", "The learned potential PET-OMat, finite-difference Hessian to precondition DFT's relaxation, 2 runs (2 atoms): 13 to 16 s each on 4 vCPUs (AMD EPYC).", "VASP, vdW-DF-cx relaxation, 2 runs (2 atoms, 3 steps): 44 s (1,372 k-points) and 50 s (3,456 k-points) on 16 vCPUs (AMD EPYC).", "VASP, vdW-DF-cx single point with band energies (2 atoms, 1,372 k-points, bands at 140 k-points): 32 s on 16 vCPUs (AMD EPYC).", "Together these used 49 vCPU-minutes."]}}